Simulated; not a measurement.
{"film": "amorphous Ga₂O₃", "defect": "one added H", "method": "Plane-wave PAW DFT in VASP 6.6.1, with the potentials In_d, Ga_d_GW, Zn, O and H, at 450 eV, in a periodic amorphous cell of about 72 metal atoms, made self-consistent at the one k-point (¼, ¼, ¼). Each run begins with a rough one in PBEsol, which in a charged cell gives a BRMIX warning, as it starts from neutral atoms. Every run is a single point at a structure that r²SCAN relaxed in our DFT code, in a cell that a learned potential had quenched. A defect's structure is a minimum from a search about one site. It needn't be the lowest there, nor its charge the stable one. The cell has one defect for about 100 O, and a uniform background cancels any charge. Its O are matched to the perfect film's by the least movement, which also names any vacant site, and a distance from the defect is from the nearest of that site and its H. r²SCAN and LAK are meta-GGAs, and HSE06 is a screened hybrid. A shift is a core electron's binding energy, as XPS sees it, less its element's mean in the perfect cell. An initial-state shift has no hole, and is that of the depth of r²SCAN's 1s level, for the metals too. A shift with the hole comes from the cost in total energy of taking an electron from one atom's O 1s, In 3d, Ga 2p or Zn 2p shell and out of the cell, while the valence electrons relax, without spin, and the atoms and the other core electrons are held. That cost less the 1s level's depth is set against its mean over eight O, or two atoms of that metal, drawn at random from the perfect cell, and the difference is added to the initial-state shift. A defect's cell is aligned with the perfect one on the levels of the half of the atoms that lie furthest from the defect. The atoms described are any hydroxyl's O, the nearest metal to any H on metal and, where electrons are trapped, the nearby metal or pair of metals whose spheres gain most s electrons in r²SCAN. Beside an H, those must also match the metals that hold the electrons in our DFT code. If that leaves no O or no metal, the most changed one is added, which is that within 4 Å whose 1s level the defect moves most, up or down. In, Ga and Zn count as bonded to O within 2.65, 2.35 and 2.5 Å, and to H within 2.45, 2.2 and 2.25, and H to O within 1.3.", "film's_making": "The film is modelled by 8 cubic, periodic and stoichiometric cells of 180 atoms, with no surface and no hydrogen of their own. A learned potential cooled each from a melt, at 10 K/ps from 1,900 to 700 K, at no pressure. r²SCAN relaxed the cells to zero pressure, though a cube keeps a shear stress of about 1 GPa, and aged them: it put a vacancy (neutral, and +2) or a proton at each O, or a hydride beside each metal atom, relaxed, undid that and relaxed again, and kept any form that was over 0.04 eV lower with no O–O or metal–metal bond. A wider search can still find lower ones. A sputtered or ALD film isn't made so, and its structure may differ.", "known_errors": "An initial-state shift can have the wrong sign beside a defect: in our first 450 or so defects, r²SCAN's hole added 0.4 to 1.0 eV at a hydroxyl, and took 0.3 to 1.0 eV from a metal with trapped electrons, 0.2 ± 0.1 from a hydride's metal and 0.1 ± 0.2 from an O beside a vacancy. Beside a charged defect that was alone, with no free carriers, the shifts would be roughly 0.2 eV higher for each positive charge and lower for each negative one, which can be 100% of them, and that isn't added. The few drawn atoms leave the zero of the shifts with a hole unsure by about 0.04 eV, or 8% of a shift of 0.5 eV. In five defects' cells, a cutoff of 600 eV or four k-points moved r²SCAN's shifts by at most 0.01 eV, or 2% of their mean size. Between gases, such shifts were within about 5% of those of PySCF with all electrons, though each metal had only two or three gases. No larger cell was tried, and no second code has repeated a film.", "lab_check": "Against hydroxyls' measured O 1s shifts in eight crystalline hydroxides and oxyhydroxides, r²SCAN's were 14% (0.16 eV) off on average, mostly too small, which passes our bar of 25%. LAK's and HSE06's were 12% off. In amorphous InGaZnO₄, ZnGa₂O₄ and ZnAl₂O₄, seven separations of O 1s from a metal's line, less the same in that metal's own oxide, were 92% (0.23 eV) off in r²SCAN, which misses that bar, though the sources themselves scatter by 0.1 to 0.3 eV. The shifts of metal–metal bonds in GaSe and InSe had the right sign and were 33% too small, but are too few for a test. No shift at a vacancy or a hydride was checked.", "series": "XPS shifts: added H atoms in amorphous Ga₂O₃", "cell": {"name": "cell 2, site 154", "atoms_with_no_defect": "Ga72 O108", "side_Å": 12.88, "film's_density_g/cm³": 5.26}, "charge": "−1", "hydrogen_is": "H on metal", "atoms_within_4_Å_of_the_defect_or_described_below,_by_their_numbers_in_this_cell,_xyz_in_Å": "H 180: 0.00 0.00 0.00; Ga 35: 1.04 -0.87 -0.74; O 87: -2.31 -0.93 0.64; O 83: 1.44 0.31 -2.20; Ga 70: -0.23 1.29 -2.34; O 154: -0.87 1.96 1.63; O 105: 2.40 -1.46 0.37; O 177: -1.68 0.18 -2.33; Ga 61: -2.34 0.67 1.62; O 86: 0.62 -2.44 -1.62; O 120: -2.58 1.55 -0.06; O 145: -0.01 -2.85 0.99; Ga 26: -2.97 -0.15 -1.00; O 125: -0.14 2.85 -1.35; Ga 16: -1.15 3.15 0.25; Ga 21: -1.85 -2.58 1.45; O 138: 3.12 1.60 -0.14; Ga 58: 1.72 -2.61 1.65; O 92: -1.59 0.24 3.29; Ga 55: -0.32 -3.79 -0.66; Ga 46: -0.50 1.82 3.44", "about_this_form": ["This form came from a search for H on metal, which usually isn't the lowest at this charge: in r²SCAN a hydroxyl beside a metal–metal bond is often lower."], "atoms": [{"line": "O 1s of atom 86", "is": "the most changed O within 4 Å", "neighbours_(and_how_many_O_each_metal_has)": "Ga at 1.84 Å (5 O), Ga at 1.85 Å (3 O), Ga at 1.90 Å (5 O)", "from_the_defect_Å": 2.99, "in_the_perfect_film": "Ga at 1.79 Å (4 O), Ga at 1.85 Å (5 O), Ga at 1.93 Å (5 O)", "moved_from_there_Å": 0.25, "initial-state_shift_in_r²SCAN_eV": -0.17, "of_which_the_change_from_the_perfect_film_eV": -0.55, "shift_with_the_hole_eV": {"r²SCAN": -0.02, "LAK": -0.02, "HSE06": -0.04}}, {"line": "Ga 2p of atom 35", "is": "the nearest metal to an H on metal", "neighbours": "O at 1.85, 1.85 and 1.92 Å; H at 1.54 Å; nearest metal Ga at 2.97 Å", "from_the_defect_Å": 1.54, "in_the_perfect_film": "O at 1.79, 1.81, 1.82 and 1.97 Å; nearest metal Ga at 2.83 Å", "moved_from_there_Å": 0.96, "initial-state_shift_in_r²SCAN_eV": -0.31, "of_which_the_change_from_the_perfect_film_eV": -0.68, "shift_with_the_hole_eV": {"r²SCAN": -0.39, "LAK": -0.42, "HSE06": -0.42}}], "other_atoms_within_4_Å": {"columns": "the atom (and its neighbours), its distance from the defect in Å, its initial-state shift in r²SCAN, and the change in that from the perfect film, in eV", "rows": ["O 87 (Ga3) 2.57 -0.22 -0.03", "O 83 (Ga4) 2.65 0.23 -0.31", "Ga 70 (4 O) 2.68 0.17 -0.04", "O 154 (Ga3) 2.70 -0.45 0.00", "O 105 (Ga3) 2.83 -0.13 -0.35", "O 177 (Ga3) 2.88 -0.22 -0.09", "Ga 61 (5 O) 2.92 -0.13 0.05", "O 120 (Ga4) 3.01 -0.18 0.01", "O 145 (Ga3) 3.02 -0.50 -0.06", "Ga 26 (5 O) 3.14 -0.18 -0.01", "O 125 (Ga3) 3.16 0.22 0.00", "Ga 16 (5 O) 3.36 -0.06 0.04", "Ga 21 (5 O) 3.49 -0.17 0.03", "O 138 (Ga3) 3.52 -0.16 -0.03", "Ga 58 (5 O, was 4 O) 3.53 -0.22 -0.06", "O 92 (Ga3) 3.66 -0.13 0.03", "Ga 55 (5 O) 3.86 -0.34 -0.14", "Ga 46 (5 O) 3.92 -0.09 0.05"]}, "initial-state_shifts_in_r²SCAN_of_the_cell's_108_O": {"mean_change_from_the_perfect_film_of_the_11_within_4_Å_eV": -0.13, "greatest_eV": {"here": 0.86, "at_the_same_sites_in_the_perfect_film": 0.86}, "number_over_+0.8_eV": {"here": 1, "at_the_same_sites_in_the_perfect_film": 2}}, "rough_addition_to_the_shifts_beside_the_defect_if_it_were_alone,_with_no_background_or_free_carriers,_as_a_point_charge_in_the_film's_calculated_static_permittivity_eV": -0.23, "mean_seconds_for_one_hole_on_16_vCPUs,_with_the_last_two_starting_from_r²SCAN's_orbitals": {"the start in PBEsol": 292, "r²SCAN": 398, "LAK": 427, "HSE06": 2892}, "run_times": ["r²SCAN ground state, with core levels and field gradients, in VASP, 2 runs (180 to 181 atoms): 594 to 1,162 s each on 16 vCPUs (AMD EPYC).", "single points with a core hole in r²SCAN, then LAK, then HSE06, in VASP, 2 runs (181 atoms): 3,849 to 4,171 s each on 16 vCPUs (AMD EPYC).", "LAK ground state, with core levels and field gradients, in VASP (181 atoms): 725 s on 16 vCPUs (AMD EPYC).", "HSE06 ground state, with core levels and field gradients, in VASP (181 atoms): 4,055 s on 16 vCPUs (AMD EPYC)."]}